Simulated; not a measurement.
{"formula": "Sc5TiAl3", "space_group": "P6_3/mcm", "property": "Bader charges", "method": {"name": "r²SCAN, with Bader's analysis of the density", "program": "our DFT code", "known_error": "In our tests on over 100 crystals, our DFT code's and VASP's mean charges of an element differed by 0.01 e in the median, and by about 0.3 e at most, in perchlorates, where our DFT code's match a calculation with all the electrons."}, "notes": ["A Bader charge is not an oxidation state: in a salt it's usually smaller, and in an alloy it also counts how the atoms share the space.", "Our own script averages the atoms' charges, and gives any maximum of the density on a bond between two like atoms of a non-metal or metalloid to those atoms.", "Electrons between the atoms, as in an electride, count as an atom's unless the density has a maximum there.", "The remaining notes are on the crystal's structure and ground state.", "r²SCAN can give a metal moments that are too large, or that the real one lacks, and can choose the wrong order."], "structure": {"cell": {"a": 8.398, "c": 6.074}, "sites": [["Sc", "4d", "1/3", "2/3", 0], ["Sc", "6g", 0.3174, 0, 0.25], ["Ti", "2b", 0, 0, 0], ["Al", "6g", 0.6576, 0, 0.25]], "relaxed_in": "r²SCAN", "starting_structure": "a calculated one from the Alexandria database"}, "values": {"mean_charges_e": {"Sc": 1.25, "Ti": 0.4, "Al": -2.21}, "mean_basin_volumes_Å3": {"Sc": 13.5, "Ti": 18.0, "Al": 33.3}}, "ground_state": {"method": "r²SCAN", "program": "our DFT code", "energy_above_hull_meV_per_atom": 18, "magnetic_order": "antiferromagnetic"}, "run_times": {"this_property": ["Our DFT code, r²SCAN single point with Bader charges (36 atoms, 144 k-points, spin-polarised): 1.8 min on 16 vCPUs (AMD EPYC)."]}}